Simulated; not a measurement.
{"film": "amorphous In–Zn oxide (In:Zn = 5:1)", "defect": "one H in an oxygen vacancy", "method": "Plane-wave PAW DFT in VASP 6.6.1, with the potentials In_d, Ga_d_GW, Zn, O and H, at 450 eV, in a periodic amorphous cell of about 72 metal atoms, made self-consistent at the one k-point (¼, ¼, ¼). Each run begins with a rough one in PBEsol, which in a charged cell gives a BRMIX warning, as it starts from neutral atoms. Every run is a single point at a structure that r²SCAN relaxed in our DFT code, in a cell that a learned potential had quenched. A defect's structure is a minimum from a search about one site. It needn't be the lowest there, nor its charge the stable one. The cell has one defect for about 100 O, and a uniform background cancels any charge. Its O are matched to the perfect film's by the least movement, which also names any vacant site, and a distance from the defect is from the nearest of that site and its H. r²SCAN and LAK are meta-GGAs, and HSE06 is a screened hybrid. A quadrupole coupling, as NMR sees it, is C_Q = eQV_zz/h, where V_zz is the largest principal value in size of the electric field gradient at the nucleus, with the atoms at rest and no spin. η is that tensor's asymmetry, from 0 to 1, and near 1 the sign of C_Q means little. Q is 2.85783 for ²H, −25.58 for ¹⁷O, 772 for ¹¹⁵In, 107 for ⁷¹Ga and 122 for ⁶⁷Zn, in mb (Pyykkö, Mol. Phys. 116, 1328, 2018), the last good to 8%. The cores are frozen, so their polarisation is left out. The atoms described are any H, any hydroxyl's O, the nearest metal to any H on metal and, where electrons are trapped, the nearby metal or pair of metals whose spheres gain most s electrons in r²SCAN. Beside an H, those must also match the metals that hold the electrons in our DFT code. If that leaves no O or no metal, the most changed one is added, which is that within 4 Å whose 1s level the defect moves most, up or down. In, Ga and Zn count as bonded to O within 2.65, 2.35 and 2.5 Å, and to H within 2.45, 2.2 and 2.25, and H to O within 1.3.", "film's_making": "The film is modelled by 7 cubic, periodic and stoichiometric cells of 174 atoms, with no surface and no hydrogen of their own. A learned potential cooled each from a melt, at 30 K/ps from 1,900 to 700 K, at no pressure. Most compositions were cooled more slowly, but those like this one then tend to crystallise. 1 more of this film's cells was dropped for beginning to crystallise. r²SCAN relaxed the cells to zero pressure, though a cube keeps a shear stress of about 1 GPa, and aged them: it put a vacancy (neutral, and +2) or a proton at each O, or a hydride beside each metal atom, relaxed, undid that and relaxed again, and kept any form that was over 0.04 eV lower with no O–O or metal–metal bond. A wider search can still find lower ones. A sputtered or ALD film isn't made so, and its structure may differ.", "known_errors": "Against PySCF's r²SCAN with all electrons in 11 small molecules, the gradients at In, Ga and Zn were on average 10 to 12% too small with the usual potentials, and 2 to 4% with semicore ones, which free the next s and p shells. With either they were about 4% too small at O, and 3% too large at H. In four cells of amorphous InGaZnO₄, semicore potentials raised In's by 10%, Ga's by 9% and Zn's by 4%. No value here is corrected for that. In five defects' cells with the usual potentials, a cutoff of 600 eV or four k-points moved an element's in r²SCAN by under 1% on average. No larger cell was tried, and no second code has repeated a film.", "lab_check": "Against seven measured couplings of Zn, Ga and O in crystalline oxides and hydroxides, r²SCAN's median miss was 20%, which misses our bar of 15%, LAK's 20% and HSE06's 18%. r²SCAN's were 20 to 26% too small at three Ga, 43% at the one Zn, and up to 17% too large at three O. With semicore potentials, which we tried afterwards, its median miss was 18%. We found none at In or H, or in a film.", "series": "Quadrupole couplings: single H atoms in oxygen vacancies in amorphous In–Zn oxide (In:Zn = 5:1)", "cell": {"name": "cell 2, site 88", "atoms_with_no_defect": "In60 Zn12 O102", "side_Å": 13.31, "film's_density_g/cm³": 6.63}, "charge": "+1", "hydrogen_is": "H on metal", "metals_about_the_vacant_site_in_the_perfect_film": "InZn2", "atoms_within_4_Å_of_the_defect_or_described_below,_by_their_numbers_in_this_cell,_xyz_in_Å": "the vacant site: -0.08 -0.46 -0.26; H 173: 0.00 0.00 0.00; Zn 64: -0.73 1.53 -0.23; In 48: 1.46 -0.79 0.67; Zn 66: -1.70 -0.71 -2.37; O 76: -1.57 -2.44 -1.50; O 75: -2.42 1.22 0.70; O 82: 2.63 -1.34 -0.90; O 129: 0.81 -2.19 2.00; O 128: -0.31 2.42 -1.89; O 95: 0.16 -0.80 -3.34; O 79: -0.05 2.99 0.86; O 133: -2.09 -2.38 1.49; O 101: 2.99 0.00 1.73; O 123: -2.85 0.83 -2.12; In 22: 2.31 -0.97 -2.87; In 16: -0.81 -1.62 3.10; In 18: -1.55 -3.88 0.05; In 55: -3.46 -0.82 1.34; O 161: -2.16 -0.03 3.07", "nuclei": [{"nucleus": "²H of atom 173", "is": "an H on metal", "neighbours_(and_how_many_O_each_metal_has)": "Zn at 1.71 Å (3 O), In at 1.79 Å (3 O); nearest O at 2.80 and 3.07 Å", "C_Q_MHz": {"r²SCAN": 0.078, "LAK": 0.081, "HSE06": 0.081}, "η": {"r²SCAN": 0.14, "LAK": 0.13, "HSE06": 0.14}}, {"nucleus": "¹⁷O of atom 82", "is": "the most changed O within 4 Å", "neighbours_(and_how_many_O_each_metal_has)": "In at 2.03 Å (5 O), In at 2.03 Å (3 O), In at 2.12 Å (5 O)", "from_the_defect_Å": 2.92, "in_the_perfect_film": "In at 1.99 Å (5 O), In at 2.07 Å (5 O), In at 2.11 Å (5 O)", "moved_from_there_Å": 0.28, "in_the_perfect_film_in_r²SCAN": {"C_Q_MHz": 4.72, "η": 0.79}, "C_Q_MHz": {"r²SCAN": 5.74, "LAK": 5.19, "HSE06": 6.07}, "η": {"r²SCAN": 0.3, "LAK": 0.31, "HSE06": 0.31}}, {"nucleus": "⁶⁷Zn of atom 64", "is": "the nearest metal to an H on metal", "neighbours": "O at 1.93, 1.95 and 1.95 Å; H at 1.71 Å; nearest metal In at 2.92 Å", "from_the_defect_Å": 1.71, "in_the_perfect_film": "O at 1.86, 1.99, 1.99 and 2.05 Å; nearest metal Zn at 2.77 Å", "moved_from_there_Å": 0.3, "in_the_perfect_film_in_r²SCAN": {"C_Q_MHz": 28.7, "η": 0.74}, "C_Q_MHz": {"r²SCAN": -19.3, "LAK": -19.4, "HSE06": -20.3}, "η": {"r²SCAN": 0.76, "LAK": 0.74, "HSE06": 0.72}}], "other_atoms_within_4_Å": {"columns": "the atom (and its neighbours), its distance from the defect in Å, C_Q in MHz in the perfect film in r²SCAN, the same here in r²SCAN, LAK and HSE06, and η here in r²SCAN", "rows": ["In 48 (3 O and 1 H, was 5 O) 1.79 268 222 217 232 0.37", "Zn 66 (4 O) 2.67 10.1 -25.2 -25.6 -26.3 0.81", "O 76 (In2Zn) 2.77 4.78 4.94 4.40 5.27 0.57", "O 75 (In3Zn) 2.80 -1.62 -1.84 -1.80 -1.88 0.48", "O 129 (In3) 2.98 4.41 5.58 5.10 5.91 0.35", "O 128 (InZn2) 3.09 3.48 3.44 3.15 3.56 0.29", "O 95 (In3Zn) 3.11 -1.12 -1.93 -1.79 -2.00 0.56", "O 79 (In2Zn, was In3Zn) 3.12 -2.30 4.51 4.04 4.81 0.58", "O 133 (In4) 3.29 -2.32 -2.16 -2.00 -2.29 0.97", "O 101 (InZn2) 3.45 5.03 5.48 4.96 5.74 0.11", "O 123 (InZn3) 3.57 -3.05 -2.87 -2.77 -2.94 0.37", "In 22 (5 O) 3.58 -136 -65 -64 -70 0.83", "In 16 (5 O) 3.59 -216 161 159 170 0.55", "In 18 (5 O) 3.73 203 228 225 241 0.41", "In 55 (6 O) 3.76 -275 -291 -288 -308 0.49", "O 161 (In4) 3.76 -2.41 -2.08 -1.88 -2.23 0.29"]}, "run_times": ["r²SCAN ground state, with core levels and field gradients, in VASP, 2 runs (174 atoms): 395 to 627 s each on 16 vCPUs (AMD EPYC, Intel Xeon).", "LAK ground state, with core levels and field gradients, in VASP (174 atoms): 781 s on 16 vCPUs (Intel Xeon).", "HSE06 ground state, with core levels and field gradients, in VASP (174 atoms): 3,210 s on 16 vCPUs (AMD EPYC)."]}